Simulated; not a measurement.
{"formula": "Ca6Ge2NF", "space_group": "Fm-3m", "property": "phonon spectrum", "method": {"name": "harmonic phonons by finite displacements in r²SCAN", "program": "Our DFT code for the forces and phonopy 4.13 for the interpolation, with our own scripts for the force constants and sums", "known_error": "In our tests of r²SCAN, 11 of 136 crystals with a measured structure had an imaginary mode, and in 7 crystals whose lowest mode was at 20i to 73i cm⁻¹, VASP's lay within 9 cm⁻¹ of it."}, "notes": ["The force constants are from frozen waves at 3 distinct wavevectors, on a superlattice that is at least 13 Å across.", "The LO–TO splitting is from Born charges and ε∞ found by perturbation theory in our DFT code with r²SCAN.", "The optical frequencies at Γ are without the shift of the longitudinal modes.", "The zone's boundary is listed only where a wave doubles the cell.", "The dispersion's lines are in the reciprocal axes of the conventional cell, and run from Γ up to the wave that doubles the primitive cell. A point with * is interpolated, which is least sure for the lowest branches, and can make a real mode imaginary. At ζ = 0 the longitudinal modes have their shift for that direction.", "A negative frequency is an imaginary one."], "caution": "Some of these results are doubtful; see the notes after them.", "values": {"has_imaginary_modes": true, "most_imaginary_frequency_cm-1": -60, "most_imaginary_at": "Γ", "highest_frequency_cm-1": 499, "optical_frequencies_at_gamma_cm-1": [-60, -60, -60, 104, 104, 104, 111, 111, 111, 123, 123, 123, 207, 207, 207, 222, 222, 236, 236, 236, 267, 267, 267, 365, 471, 471, 471], "highest_longitudinal_frequency_at_gamma_cm-1": 491, "frequencies_at_zone_boundary_cm-1": {"X": [-55, 89, 89, 92, 92, 93, 113, 113, 117, 117, 123, 124, 135, 135, 160, 160, 172, 203, 222, 230, 230, 237, 259, 259, 270, 281, 339, 464, 464, 499], "L": [61, 61, 62, 65, 65, 92, 105, 105, 108, 108, 109, 113, 153, 153, 170, 180, 180, 191, 233, 233, 235, 235, 251, 251, 257, 291, 334, 465, 465, 488]}, "dispersion_cm-1": {"(ζ, 0, 0)": {"ζ = 0": [-60, -60, -60, 0, 0, 0, 104, 104, 111, 111, 111, 123, 123, 123, 144, 207, 207, 207, 222, 222, 236, 236, 260, 267, 267, 267, 365, 471, 471, 491], "ζ = 1/4*": [-60, -44, -44, 30, 30, 50, 104, 104, 109, 112, 112, 122, 124, 124, 147, 202, 202, 212, 222, 223, 235, 235, 260, 265, 265, 268, 360, 470, 470, 492], "ζ = 1/2*": [-59, 52, 52, 57, 57, 92, 103, 103, 104, 113, 113, 122, 130, 130, 156, 189, 189, 220, 222, 222, 233, 233, 261, 262, 262, 274, 351, 467, 467, 494], "ζ = 1": [-55, 89, 89, 92, 92, 93, 113, 113, 117, 117, 123, 124, 135, 135, 160, 160, 172, 203, 222, 230, 230, 237, 259, 259, 270, 281, 339, 464, 464, 499]}, "(ζ, ζ, 0)": {"ζ = 0": [-60, -60, -60, 0, 0, 0, 104, 104, 111, 111, 111, 123, 123, 123, 144, 207, 207, 207, 222, 222, 236, 236, 260, 267, 267, 267, 365, 471, 471, 491], "ζ = 1/2*": [40, 61, 62, 71, 79, 102, 104, 105, 105, 109, 115, 118, 131, 135, 155, 189, 192, 208, 226, 227, 227, 241, 251, 253, 263, 289, 337, 467, 472, 485], "ζ = 1": [-55, 89, 89, 92, 92, 93, 113, 113, 117, 117, 123, 124, 135, 135, 160, 160, 172, 203, 222, 230, 230, 237, 259, 259, 270, 281, 339, 464, 464, 499]}, "(ζ, ζ, ζ)": {"ζ = 0": [-60, -60, -60, 0, 0, 0, 104, 104, 111, 111, 111, 123, 123, 123, 144, 207, 207, 207, 222, 222, 236, 236, 260, 267, 267, 267, 365, 471, 471, 491], "ζ = 1/4*": [-30, -22, -22, 49, 49, 80, 105, 105, 110, 110, 111, 113, 133, 133, 149, 198, 198, 206, 225, 225, 238, 238, 258, 260, 260, 276, 352, 468, 468, 490], "ζ = 1/2": [61, 61, 62, 65, 65, 92, 105, 105, 108, 108, 109, 113, 153, 153, 170, 180, 180, 191, 233, 233, 235, 235, 251, 251, 257, 291, 334, 465, 465, 488]}}, "density_of_states": {"bin_width_cm-1": 25, "percent_of_modes": [1, 2, 6, 8, 21, 8, 3, 5, 8, 11, 9, 3, 0, 3, 0, 0, 0, 0, 6, 4], "percent_imaginary": 2.3}, "mean_frequency_cm-1": null, "zero_point_energy_meV_per_atom": null, "vibrational_entropy_J_per_K_mol_atoms": null, "isochoric_heat_capacity_J_per_K_mol_atoms": null}, "structure": {"cell": {"a": 9.545}, "sites": [["Ca", "24e", 0.2424, 0, 0], ["Ge", "8c", 0.25, 0.25, 0.25], ["N", "4a", 0, 0, 0], ["F", "4b", 0.5, 0.5, 0.5]], "relaxed_in": "r²SCAN", "starting_structure": "a calculated one from the Alexandria database"}, "ground_state": {"method": "r²SCAN", "program": "our DFT code", "energy_above_hull_meV_per_atom": 0, "magnetic_order": "none"}, "notes_on_the_results": {"notes": ["There are imaginary modes at 2 of the 3 wavevectors that were calculated. The lowest calculated mode is 60i cm⁻¹ at Γ. It has 100% of its kinetic energy on Ca. Ca moves furthest. So the crystal would distort at 0 K, unless zero-point motion prevents it. Heat can make such a structure stable, which harmonic phonons can't show.", "The sums over the modes don't count as values, since they need every mode to be real. With every imaginary mode, which is 2.3% of all, taken as a real one of the same size, the sums over the zone give a mean frequency of 194 cm⁻¹, a zero-point energy of 36.1 meV per atom, and at 298 K an entropy of 32.7 and a heat capacity of 22.7 J/(K·mol of atoms). The lowest gap in the spectrum runs from 298 to 327 cm⁻¹.", "The remaining notes are on the crystal's structure and ground state.", "In r²SCAN, a gap as narrow as this crystal's is often half the real one, or less."]}, "run_times": {"this_property": ["Our DFT code, r²SCAN single point (10 atoms, 6×6×6 k-mesh): 11 s on 4 vCPUs (AMD EPYC).", "Our DFT code, r²SCAN single point, 12 runs: from 10 s (10 atoms, 6×6×6 k-mesh) to 29 s (20 atoms, 108 k-points) on 16 vCPUs (AMD EPYC), summing to 4.5 min.", "Our DFT code, r²SCAN DFPT permittivity and Born charges with their ground state (10 atoms, 6×6×6 k-mesh, 13×13×13 k-mesh for the density and further k-points of its own for the field's response): 66 s on 16 vCPUs (AMD EPYC).", "phonopy, phonon spectrum and thermal properties from given force constants (10 atoms): 2 s on 4 vCPUs (AMD EPYC).", "phonopy, phonon density of states from given force constants (10 atoms): 2 s on 4 vCPUs (AMD EPYC).", "phonopy, phonon dispersion from given force constants (10 atoms): 2 s on 4 vCPUs (AMD EPYC).", "Together these used 90 vCPU-minutes."]}}